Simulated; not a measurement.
{"series": "Capture at the (+1/0) level of As on a cation's site, in several hosts", "what_changes": "the host", "about": "These values are gathered from the members' own records, and the series may have further members that aren't given here. A pair of members is compared in the methods that have both. The methods disagree on it if two put it in opposite orders, each by more than any stated margin, and it's otherwise too close to tell if one is within that margin. Signs are counted likewise. A percentage is null where the mean size is within the margin. Agreement between methods doesn't show that they're right.", "quantities": [{"quantity": "the level above the valence band, in eV", "methods_and_checks": ["DFT, in supercells of 120 to 224 sites, with the screened hybrid HSE06, r²SCAN with 1/ε∞ of exact exchange (DD-r²SCAN), the middle-range hybrid HISS and plain r²SCAN. Each has its own band edges and its own curves, along the line between the two charges' minima. A small v is a vacancy. HSE06's levels passed their lab check, missing 55 measured ones, mostly in Si, Ge and GaN, by 0.13 eV on average (10% of the gap), while HISS's and r²SCAN's failed it. HSE06's differences within a host missed by 0.14 eV, nearly their own mean size, its only three in oxides were about 0.4 eV too shallow, and no gate oxide or silicon nitride was checked."], "members": [{"member": "As_Ga in In₀.₅Ga₀.₅As, with In and Ga in alternate (001) planes (the real alloy is mostly random)", "note": "It's outside the gap in r²SCAN.", "HSE06": 0.56, "HISS": 0.75, "r²SCAN": 0.32}, {"member": "As_Ga in zinc-blende GaAs", "note": "Its own record has further notes.", "HSE06": 0.84, "DD-r²SCAN": 0.82, "HISS": 1.05, "r²SCAN": 0.59}, {"member": "As_In in zinc-blende InP", "HISS": 1.13, "r²SCAN": 0.64}, {"member": "As_B in zinc-blende BAs", "HSE06": 1.29, "DD-r²SCAN": 1.28, "HISS": 1.61, "r²SCAN": 0.93}, {"member": "As_Al in zinc-blende AlAs", "r²SCAN": 0.87}, {"member": "As_Ga in zinc-blende GaP", "HSE06": 1.17, "DD-r²SCAN": 1.18, "HISS": 1.44, "r²SCAN": 0.86}, {"member": "As_Ga in wurtzite GaN", "note": "+1 is never the stable charge. Its own record has further notes.", "HSE06": 2.44, "DD-r²SCAN": 2.68, "HISS": 2.79}, {"member": "As_Ga in β-Ga₂O₃", "note": "It lies on site 2 of Ga's 2 kinds (6 O at a mean 2.00 Å in the crystal). +1 is never the stable charge. Its own record has further notes.", "HSE06": 2.64, "DD-r²SCAN": 3.33, "HISS": 3.18, "r²SCAN": 1.83}, {"member": "As_Zr in monoclinic ZrO₂", "note": "0 is never the stable charge. Its own record has further notes.", "HSE06": 2.85, "DD-r²SCAN": 3.19, "HISS": 3.46, "r²SCAN": 2.02}, {"member": "As_Al in wurtzite AlN", "note": "+1 is never the stable charge. Its own record has further notes.", "HSE06": 2.94, "DD-r²SCAN": 3.46, "HISS": 3.36, "r²SCAN": 2.43}, {"member": "As_Hf in monoclinic HfO₂", "note": "0 is never the stable charge.", "HSE06": 2.82, "DD-r²SCAN": 3.21, "HISS": 3.44}, {"member": "As_Si in β-Si₃N₄", "note": "0 is never the stable charge.", "HSE06": 3.66, "DD-r²SCAN": 4.23, "HISS": 4.34, "r²SCAN": 2.9}, {"member": "As_Si in α-quartz SiO₂", "note": "0 is never the stable charge. Its own record has further notes.", "HSE06": 4.47, "DD-r²SCAN": 6.29, "HISS": 5.35, "r²SCAN": 3.41}, {"member": "As_Al in α-Al₂O₃", "note": "+1 is never the stable charge.", "HSE06": 3.44, "DD-r²SCAN": 4.57, "HISS": 4.06, "r²SCAN": 2.66}]}, {"quantity": "the mean of the two charges' relaxation energies, in eV", "methods_and_checks": ["DFT, in supercells of 120 to 224 sites, with the screened hybrid HSE06, r²SCAN with 1/ε∞ of exact exchange (DD-r²SCAN), the middle-range hybrid HISS and plain r²SCAN. Each has its own band edges and its own curves, along the line between the two charges' minima. A small v is a vacancy. These missed their lab check: 20 in HSE06, mostly in GaN, were too large by 0.17 eV on average (53% of their mean), as an offset and not a factor, though changes within a host were good to 28%."], "members": [{"member": "As_Ga in In₀.₅Ga₀.₅As, with In and Ga in alternate (001) planes (the real alloy is mostly random)"}, {"member": "As_Ga in zinc-blende GaAs", "note": "Its own record has further notes."}, {"member": "As_In in zinc-blende InP", "HSE06": 0.19, "DD-r²SCAN": 0.19, "HISS": 0.21, "r²SCAN": 0.17}, {"member": "As_B in zinc-blende BAs", "HSE06": 0.06, "DD-r²SCAN": 0.06, "HISS": 0.06, "r²SCAN": 0.05}, {"member": "As_Al in zinc-blende AlAs", "HISS": 0.17, "r²SCAN": 0.15}, {"member": "As_Ga in zinc-blende GaP", "HISS": 0.19}, {"member": "As_Ga in wurtzite GaN", "note": "+1 is never the stable charge. Its own record has further notes. r²SCAN's rests on an extended curve.", "HSE06": 1.16, "DD-r²SCAN": 1.19, "HISS": 1.29, "r²SCAN": 1.03}, {"member": "As_Ga in β-Ga₂O₃", "note": "It lies on site 2 of Ga's 2 kinds (6 O at a mean 2.00 Å in the crystal). +1 is never the stable charge. Its own record has further notes.", "HSE06": 1.25, "DD-r²SCAN": 1.4, "HISS": 1.48, "r²SCAN": 1.09}, {"member": "As_Zr in monoclinic ZrO₂", "note": "0 is never the stable charge. Its own record has further notes.", "HSE06": 2.04, "DD-r²SCAN": 2.19, "HISS": 2.38, "r²SCAN": 1.82}, {"member": "As_Al in wurtzite AlN", "note": "+1 is never the stable charge. Its own record has further notes.", "HSE06": 1.43, "DD-r²SCAN": 1.5, "HISS": 1.57}, {"member": "As_Hf in monoclinic HfO₂", "note": "0 is never the stable charge.", "HSE06": 2.11, "DD-r²SCAN": 2.29, "HISS": 2.44, "r²SCAN": 1.88}, {"member": "As_Si in β-Si₃N₄", "note": "0 is never the stable charge.", "HSE06": 1.49, "r²SCAN": 1.44}, {"member": "As_Si in α-quartz SiO₂", "note": "0 is never the stable charge. Its own record has further notes.", "HSE06": 2.62, "DD-r²SCAN": 3.06, "HISS": 2.95, "r²SCAN": 2.47}, {"member": "As_Al in α-Al₂O₃", "note": "+1 is never the stable charge.", "HSE06": 1.51, "DD-r²SCAN": 1.63, "HISS": 1.66, "r²SCAN": 1.42}]}, {"quantity": "the classical barrier to capturing an electron, in eV, where the level is in the gap and the curves give one under 2.5", "methods_and_checks": ["DFT, in supercells of 120 to 224 sites, with the screened hybrid HSE06, r²SCAN with 1/ε∞ of exact exchange (DD-r²SCAN), the middle-range hybrid HISS and plain r²SCAN. Each has its own band edges and its own curves, along the line between the two charges' minima. A small v is a vacancy. These missed their lab check: half of 16 in HSE06 were 0.12 to 2.3 eV where the measured activation energy is under 0.09, so a high one doesn't show that the real capture is slow."], "members": [{"member": "As_Ga in In₀.₅Ga₀.₅As, with In and Ga in alternate (001) planes (the real alloy is mostly random)", "HSE06": 0.01, "DD-r²SCAN": 0.0, "HISS": 0.01}, {"member": "As_Ga in zinc-blende GaAs", "note": "Its own record has further notes."}, {"member": "As_In in zinc-blende InP", "note": "DD-r²SCAN's and HISS's rest on an extended curve.", "HSE06": 0.08, "r²SCAN": 0.07}, {"member": "As_B in zinc-blende BAs", "note": "HSE06's, HISS's and r²SCAN's rest on an extended curve."}, {"member": "As_Al in zinc-blende AlAs", "note": "HSE06's, HISS's and r²SCAN's rest on an extended curve."}, {"member": "As_Ga in zinc-blende GaP", "note": "r²SCAN's rests on an extended curve."}, {"member": "As_Ga in wurtzite GaN", "note": "+1 is never the stable charge. Its own record has further notes. HISS's rests on an extended curve.", "HSE06": 0.02, "DD-r²SCAN": 0.0, "HISS": 0.0, "r²SCAN": 0.07}, {"member": "As_Ga in β-Ga₂O₃", "note": "It lies on site 2 of Ga's 2 kinds (6 O at a mean 2.00 Å in the crystal). +1 is never the stable charge. Its own record has further notes. HSE06's and r²SCAN's rest on an extended curve.", "HSE06": 0.02, "r²SCAN": 0.0}, {"member": "As_Zr in monoclinic ZrO₂", "note": "0 is never the stable charge. Its own record has further notes. HSE06's, DD-r²SCAN's, HISS's and r²SCAN's rest on an extended curve.", "HSE06": 0.05, "DD-r²SCAN": 0.06, "HISS": 0.01, "r²SCAN": 0.01}, {"member": "As_Al in wurtzite AlN", "note": "+1 is never the stable charge. Its own record has further notes."}, {"member": "As_Hf in monoclinic HfO₂", "note": "0 is never the stable charge. HSE06's, DD-r²SCAN's, HISS's and r²SCAN's rest on an extended curve.", "r²SCAN": 0.09}, {"member": "As_Si in β-Si₃N₄", "note": "0 is never the stable charge."}, {"member": "As_Si in α-quartz SiO₂", "note": "0 is never the stable charge. Its own record has further notes. HSE06's is not found, as the level stops moving."}, {"member": "As_Al in α-Al₂O₃", "note": "+1 is never the stable charge. DD-r²SCAN's rests on an extended curve."}]}, {"quantity": "the classical barrier to capturing a hole, in eV, where the level is in the gap and the curves give one under 2.5", "methods_and_checks": ["DFT, in supercells of 120 to 224 sites, with the screened hybrid HSE06, r²SCAN with 1/ε∞ of exact exchange (DD-r²SCAN), the middle-range hybrid HISS and plain r²SCAN. Each has its own band edges and its own curves, along the line between the two charges' minima. A small v is a vacancy. These missed their lab check: half of 16 in HSE06 were 0.12 to 2.3 eV where the measured activation energy is under 0.09, so a high one doesn't show that the real capture is slow."], "members": [{"member": "As_Ga in In₀.₅Ga₀.₅As, with In and Ga in alternate (001) planes (the real alloy is mostly random)"}, {"member": "As_Ga in zinc-blende GaAs", "note": "Its own record has further notes."}, {"member": "As_In in zinc-blende InP"}, {"member": "As_B in zinc-blende BAs", "note": "HSE06's is over 2.5."}, {"member": "As_Al in zinc-blende AlAs"}, {"member": "As_Ga in zinc-blende GaP"}, {"member": "As_Ga in wurtzite GaN", "note": "+1 is never the stable charge. Its own record has further notes. HSE06's, DD-r²SCAN's, HISS's and r²SCAN's rest on an extended curve."}, {"member": "As_Ga in β-Ga₂O₃", "note": "It lies on site 2 of Ga's 2 kinds (6 O at a mean 2.00 Å in the crystal). +1 is never the stable charge. Its own record has further notes."}, {"member": "As_Zr in monoclinic ZrO₂", "note": "0 is never the stable charge. Its own record has further notes.", "r²SCAN": 0.02}, {"member": "As_Al in wurtzite AlN", "note": "+1 is never the stable charge. Its own record has further notes."}, {"member": "As_Hf in monoclinic HfO₂", "note": "0 is never the stable charge.", "r²SCAN": 0.01}, {"member": "As_Si in β-Si₃N₄", "note": "0 is never the stable charge."}, {"member": "As_Si in α-quartz SiO₂", "note": "0 is never the stable charge. Its own record has further notes."}, {"member": "As_Al in α-Al₂O₃", "note": "+1 is never the stable charge."}]}]}